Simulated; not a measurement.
{"property": "binding energies and charge levels of a defect pair", "host": "β-Si₃N₄", "formula": "Si3N4", "space_group": "P6_3/m", "defect": "C on a site of N next to Hf on a site of Si", "symbol": "C_N–Hf_Si", "method": "The defects' values and the gaps are calculated by DFT, and not measured. The main ones are the hybrid HSE06's, with PBE0's and r²SCAN's beside them where those were obtained. The program is the DFT code, a plane-wave PAW code, at 420 eV, with one mean-value k-point in each supercell. In every functional the cell is held at r²SCAN's lattice, and the host's sites and the distances between them are r²SCAN's. At each charge r²SCAN relaxed many starts in the small cell (sites, bonds made or broken, spins and random moves), and the best of those in the main cell. HSE06 then relaxed the best few at the charges that might be stable, with further starts where a carrier might settle on one atom. PBE0, whose gap is wider, relaxed HSE06's lowest states again. Charged cells have Kumagai and Oba's correction (Phys. Rev. B 89, 195205), by our own code, with the static permittivity. Band edges are the perfect crystal's in the same functional, a hybrid's from a coarse mesh plus r²SCAN's change to a fine one, and they aren't shifted to the measured gap. As a check of the size, r²SCAN's lowest structures were relaxed again in the large cell. There is no spin–orbit coupling, dispersion term or vibrational energy. Each run's spin is collinear and fixed. Open shells with no net spin were tried only on dangling bonds in a covalent crystal, or where some moments had turned over by themselves. Holes on separate anions were mostly tried only with parallel spins, so their net spin is undecided.", "known_error": "Against 60 measured levels of pairs, most of them in Si and none a deep one in an oxide, this method's HSE06 missed by 0.09 eV on average and by at most 0.42, so close levels or spins may be in the wrong order, and 14 of the 60 came out metastable or at or beyond a band's edge. Against 18 measured binding energies HSE06 missed by 0.21 eV on average and by at most 0.74, nearly always binding too strongly. Other functionals' values weren't checked against measurements. Levels in wide-gap oxides and nitrides are probably less sure, since they move with the share of exact exchange. The large cell moved about 95% of r²SCAN's levels and bindings by 0.09 eV or less, though it tends to move a layered host's further. Searching 61 defects again, with three times the random moves, found a lower state in HSE06 for 5 of them, by 0.2 to 0.5 eV, and at 7 of 183 stable charges.", "definitions": "The two parts are nearest neighbours of their kinds of site, and an interstitial lies beside its partner or on an atom beside it. A binding energy is the separate parts' energy less the pair's, so it's positive where they attract. At a fixed charge the parts share it in the cheapest way that their counted states allow, which may leave a hole (h⁺) or an electron (e⁻) to the crystal. At a given Fermi level each has its own stable charge, and electrons come and go at that level. A neutral defect is the lowest of its neutral state and its charged ones with their carriers given to the crystal, at the band's edge or self-trapped. Each charge has the lowest sites, shape and spin that were found for it, so a level may join states on unlike sites. Levels are thermodynamic. Stable charges, structures and unlabelled values are HSE06's. A level at or just beyond an edge is of a localised state, and may lie inside the real gap, above all where HSE06's is too narrow. Another functional's values are for the same charges, from its own valence band, and may lie outside its own gap. They're left out where no such state was obtained in it, or its lowest isn't counted. A state isn't counted if a carrier has over 30% of its weight spread on the far half of the atoms, so shallow, hydrogen-like levels are missing, and such a donor or acceptor shows as charged across the gap. Nor is one in which the host breaks down at an extreme charge, by joining its anions with more holes than the parts bring or by further atoms leaving their sites, though most that have a milder charge's shape do count, as do most pairs with v_O at +2. Such states weren't searched in full. A state's energy is its cell's less the perfect cell's, with its electrons exchanged at the valence band's top and no reservoir for its atoms. Its nearest atoms are in Å from its middle. An atom's moment is the spin in its share of the cell, which can be a neighbour's dangling bond's. A small v is a vacancy.", "notes_with_values_in_HSE06_unless_they_name_another_method": ["Some of these results are doubtful; see the notes after them."], "band_gap_eV": {"HSE06": 5.78, "PBE0": 6.54, "r2SCAN": 4.99}, "binding_energies": {"at_fixed_charge": [{"reaction": "C_N(+1) + Hf_Si(0) → C_N–Hf_Si(+1)", "binding_eV": {"HSE06": -0.42, "PBE0": -0.43, "r2SCAN": -0.42, "r2SCAN_in_the_large_cell": -0.4}}, {"reaction": "C_N(0) + Hf_Si(0) → C_N–Hf_Si(0)", "binding_eV": {"HSE06": -0.56, "PBE0": -0.56, "r2SCAN": -0.56, "r2SCAN_in_the_large_cell": -0.58}}, {"reaction": "C_N(-1) + Hf_Si(0) → C_N–Hf_Si(-1)", "binding_eV": {"HSE06": -0.3, "PBE0": -0.3, "r2SCAN": -0.27, "r2SCAN_in_the_large_cell": -0.3}}, {"reaction": "C_N(-1) + Hf_Si(-1) → C_N–Hf_Si(-2)", "binding_eV": {"HSE06": -0.93, "PBE0": -0.93, "r2SCAN": -0.89, "r2SCAN_in_the_large_cell": -0.93}}], "by_fermi_level_in_HSE06": [{"fermi_level": "the valence band's top", "reaction": "C_N(+1) + Hf_Si(0) → C_N–Hf_Si(+1)", "binding_eV": {"HSE06": -0.42}}, {"fermi_level": "mid-gap", "reaction": "C_N(-1) + Hf_Si(0) → C_N–Hf_Si(-1)", "binding_eV": {"HSE06": -0.3}}, {"fermi_level": "the conduction band's bottom", "reaction": "C_N(-1) + Hf_Si(-2) → C_N–Hf_Si(-2) + e⁻", "binding_eV": {"HSE06": -1.65}}], "between_neutral_defects_in_HSE06": {"binding_eV": {"HSE06": -0.56}, "with_their_carriers_in_the_crystal": []}, "further_apart_in_r2SCAN": {"charge": -1, "about": "Some pairings beyond nearest neighbours, on the nearest pair's kinds of site, each relaxed once at its spin, with no search. A negative energy means that it's bound more strongly.", "pairings": [{"sites_apart_Å": 3.11, "energy_above_the_nearest_pair_eV": {"r2SCAN": -1.04}}, {"sites_apart_Å": 3.3, "energy_above_the_nearest_pair_eV": {"r2SCAN": -0.77}}, {"sites_apart_Å": 3.38, "energy_above_the_nearest_pair_eV": {"r2SCAN": -0.38}}, {"sites_apart_Å": 3.58, "energy_above_the_nearest_pair_eV": {"r2SCAN": -0.3}}]}}, "stable_charges_in_HSE06": [1, 0, -1, -2], "charge_transition_levels": [{"transition": "(+1/0)", "above_valence_band_eV": {"HSE06": 1.26, "PBE0": 1.63, "r2SCAN": 0.44, "r2SCAN_in_the_large_cell": 0.49}, "below_conduction_band_in_HSE06_eV": 4.52}, {"transition": "(0/-1)", "above_valence_band_eV": {"HSE06": 1.8, "PBE0": 2.18, "r2SCAN": 1.22, "r2SCAN_in_the_large_cell": 1.24}, "below_conduction_band_in_HSE06_eV": 3.98}, {"transition": "(-1/-2)", "above_valence_band_eV": {"HSE06": 5.37, "PBE0": 5.76, "r2SCAN": 4.71, "r2SCAN_in_the_large_cell": 4.72}, "below_conduction_band_in_HSE06_eV": 0.41}], "parts_alone": {"C_N": {"stable_charges_in_HSE06": [1, 0, -1], "charge_transition_levels": [{"transition": "(+1/0)", "above_valence_band_eV": {"HSE06": 1.13, "PBE0": 1.5, "r2SCAN": 0.3, "r2SCAN_in_the_large_cell": 0.31}, "below_conduction_band_in_HSE06_eV": 4.65}, {"transition": "(0/-1)", "above_valence_band_eV": {"HSE06": 2.06, "PBE0": 2.44, "r2SCAN": 1.51, "r2SCAN_in_the_large_cell": 1.52}, "below_conduction_band_in_HSE06_eV": 3.72}]}, "Hf_Si": {"stable_charges_in_HSE06": [0, -1, -2], "charge_transition_levels": [{"transition": "(0/-1)", "above_valence_band_eV": {"HSE06": 4.73, "PBE0": 5.12, "r2SCAN": 4.09, "r2SCAN_in_the_large_cell": 4.1}, "below_conduction_band_in_HSE06_eV": 1.04}, {"transition": "(-1/-2)", "above_valence_band_eV": {"HSE06": 5.06, "PBE0": 5.44, "r2SCAN": 4.46, "r2SCAN_in_the_large_cell": 4.47}, "below_conduction_band_in_HSE06_eV": 0.72}]}}, "states": [{"method": "HSE06", "charge": 3, "stable_for_fermi_levels_eV": null, "net_spin_μB": 0, "structure": "One C lies between the sites, with 1 N at 1.32 Å, 2 Si at 1.97 to 1.99 Å and 1 Hf at 2.26 Å. One Hf lies on a 4-fold site of Si, with 4 N at 1.95 to 2.74 Å and 1 C at 2.26 Å. A 3-fold site of N is empty, 1.00 Å from the C and 1.52 Å from the Hf. Those two atoms are 2.26 Å apart. Of the host's other atoms, these have drawn apart: Si–N from 1.73 to 3.08 Å.", "energy_eV": {"HSE06": -14948.442}, "of_which_Kumagai_Oba_correction_eV": 2.443}, {"method": "HSE06", "charge": 2, "stable_for_fermi_levels_eV": null, "net_spin_μB": 1, "structure": "One C lies 0.94 Å from a 3-fold site of N, with 1 N at 1.51 Å, 2 Si at 1.93 to 1.95 Å and 1 Hf at 2.21 Å. One Hf lies on a 4-fold site of Si, with 4 N at 1.95 to 2.82 Å and 1 C at 2.21 Å. Those two atoms are 2.21 Å apart. Its largest moments, in μB, are 0.58 on C.", "energy_eV": {"HSE06": -14948.816}, "of_which_Kumagai_Oba_correction_eV": 1.24}, {"method": "HSE06", "charge": 1, "stable_for_fermi_levels_eV": [0.0, 1.26], "net_spin_μB": 0, "structure": "One C lies 0.79 Å from a 3-fold site of N, with 1 N at 1.63 Å, 2 Si at 1.87 to 1.88 Å and 1 Hf at 2.15 Å. One Hf lies on a 4-fold site of Si, with 4 N at 1.96 to 2.95 Å and 1 C at 2.15 Å. Those two atoms are 2.15 Å apart.", "energy_eV": {"HSE06": -14948.906}, "of_which_Kumagai_Oba_correction_eV": 0.407, "nearest_atoms": ["C 0.19 0.98 0.40", "Hf -0.19 -0.98 -0.40", "N 0.16 0.84 2.03", "Si 1.83 1.56 -0.25", "Si -1.31 1.91 -0.25", "N -1.01 -1.56 1.28", "N 1.65 -1.73 -0.37", "N -1.06 -1.50 -2.10"], "next_state_found": {"method": "HSE06", "higher_by_eV": {"HSE06": 1.39}, "net_spin_μB": 2, "structure": "One C lies on a 3-fold site of N, with 2 Si at 1.79 to 1.80 Å and 1 Hf at 2.10 Å. One Hf lies 0.33 Å from a 4-fold site of Si, with 4 N at 1.97 to 2.64 Å and 1 C at 2.10 Å. Those two atoms are 2.10 Å apart. Its largest moments, in μB, are 0.74 on C and 0.57 on N."}}, {"method": "HSE06", "charge": 0, "stable_for_fermi_levels_eV": [1.26, 1.8], "net_spin_μB": 1, "structure": "One C lies on a 3-fold site of N, with 2 Si at 1.79 Å and 1 Hf at 2.10 Å. One Hf lies 0.32 Å from a 4-fold site of Si, with 4 N at 1.98 to 2.66 Å and 1 C at 2.10 Å. Those two atoms are 2.10 Å apart. Its largest moments, in μB, are 0.74 on C.", "energy_eV": {"HSE06": -14947.646}, "of_which_Kumagai_Oba_correction_eV": 0, "nearest_atoms": ["C -0.97 0.41 0.00", "Hf 0.97 -0.41 0.00", "Si -1.79 0.87 1.52", "Si -1.79 0.87 -1.52", "N 0.42 -2.31 0.00", "N 1.63 0.28 1.74", "N 1.63 0.29 -1.74"], "next_state_found": {"method": "HSE06", "higher_by_eV": {"HSE06": 0.1}, "net_spin_μB": 1, "structure": "One C lies on a 3-fold site of N, with 2 Si at 1.78 Å and 1 Hf at 2.06 Å. One Hf lies on a 4-fold site of Si, with 3 N at 1.98 Å and 1 C at 2.06 Å. Those two atoms are 2.06 Å apart. Its largest moments, in μB, are 0.69 on C."}}, {"method": "HSE06", "charge": -1, "stable_for_fermi_levels_eV": [1.8, 5.37], "net_spin_μB": 0, "structure": "One C lies on a 3-fold site of N, with 2 Si at 1.73 Å and 1 Hf at 1.98 Å. One Hf lies on a 4-fold site of Si, with 1 C at 1.98 Å and 4 N at 2.00 to 2.84 Å. Those two atoms are 1.98 Å apart.", "energy_eV": {"HSE06": -14945.849}, "of_which_Kumagai_Oba_correction_eV": 0.022, "nearest_atoms": ["C -0.92 0.37 0.00", "Hf 0.92 -0.37 0.00", "Si -1.71 0.81 1.47", "Si -1.71 0.81 -1.48", "N 1.70 0.20 -1.76", "N 1.70 0.20 1.76", "N 0.48 -2.32 0.01"], "next_state_found": {"method": "HSE06", "higher_by_eV": {"HSE06": 0.28}, "net_spin_μB": 0, "structure": "One C lies on a 3-fold site of N, with 2 Si at 1.72 Å and 1 Hf at 1.97 Å. One Hf lies on a 4-fold site of Si, with 1 C at 1.97 Å and 4 N at 2.00 to 2.93 Å. Those two atoms are 1.97 Å apart."}}, {"method": "HSE06", "charge": -2, "stable_for_fermi_levels_eV": [5.37, 5.78], "net_spin_μB": 1, "structure": "One C lies on a 3-fold site of N, with 2 Si at 1.73 Å and 1 Hf at 2.04 Å. One Hf lies 0.33 Å from a 4-fold site of Si, with 4 N at 2.02 to 2.76 Å and 1 C at 2.04 Å. Those two atoms are 2.04 Å apart. Its largest moments, in μB, are 0.29 on Hf.", "energy_eV": {"HSE06": -14940.483}, "of_which_Kumagai_Oba_correction_eV": 0.443, "nearest_atoms": ["C -0.95 0.38 0.00", "Hf 0.95 -0.38 0.00", "Si -1.77 0.81 1.46", "Si -1.77 0.81 -1.46", "N 1.59 0.19 -1.82", "N 1.59 0.19 1.83", "N 0.41 -2.34 0.01"]}], "search": {"charges_tried": [-5, -4, -3, -2, -1, 0, 1, 2, 3], "r2SCAN_relaxations_in_the_small_cell": 450, "r2SCAN_relaxations_in_the_main_cell": 49, "HSE06_relaxations": 23}, "host_crystal": {"lattice": "relaxed in r²SCAN", "primitive_cell_Å": ["0.0000 0.0000 -2.9056", "3.8027 -6.5865 0.0000", "-7.6055 0.0000 0.0000"], "atoms_Å": ["Si -4.0126 -3.9121 -2.1792", "Si 0.2099 -2.6744 -0.7264", "Si 1.3817 -5.4311 -0.7264", "Si -5.1844 -1.1554 -2.1792", "Si -2.2112 -1.5190 -2.1792", "Si -1.5916 -5.0676 -0.7264", "N -3.8027 -2.1955 -2.1792", "N 0.0000 -4.3910 -0.7264", "N -2.4278 -4.6168 -2.1792", "N -1.3750 -1.9697 -0.7264", "N -4.8211 -4.4109 -0.7264", "N 1.0184 -2.1756 -2.1792", "N 1.4094 -6.3806 -2.1792", "N -5.2121 -0.2059 -0.7264"], "static_permittivity_in_r2SCAN_xx_yy_zz": [7.7, 7.7, 7.7], "supercells": {"small": {"atoms": 84, "nearest_image_Å": 9.6}, "main": {"atoms": 168, "nearest_image_Å": 13.2, "matrix": [[0, 2, 1], [0, 1, -1], [-4, -1, 0]], "k_point": [0.105, -0.188, -0.292]}, "large": {"atoms": 336, "nearest_image_Å": 16.3}}}, "notes_on_the_results": {"notes_with_values_in_HSE06_unless_they_name_another_method": ["C_N–Hf_Si(-2) has more electrons than such parts usually hold, near the conduction band, so some may be the host's own.", "As the cell gives it, C_N–Hf_Si would also take the charge -3 within 0.3 eV of the conduction band. That isn't counted, as those electrons may be the host's own, and so may those of any level as near to that band.", "Hf_Si(-2) has more electrons than such parts usually hold, near the conduction band, so some may be the host's own.", "Hf_Si(-5) has a state in which atoms of the host have left their sites to take the further electrons, which isn't counted. It would lie under the more positive charges for a Fermi level above 5.63 eV.", "Hf_Si(-4) has a state in which atoms of the host have left their sites to take the further electrons, which isn't counted. It would lie under the more positive charges for a Fermi level above 5.66 eV."]}, "run_times": ["search of many r²SCAN relaxations, four at a time, in the small cell, 12 runs (84 atoms): 631 to 1,309 s each on 16 vCPUs (AMD EPYC, Intel Xeon).", "r²SCAN relaxation, in the main cell, 54 runs: 41 to 243 s each on 8 vCPUs (AMD EPYC, Intel Xeon).", "HSE06 band edges, in the primitive cell (14 atoms): 13 s on 32 vCPUs (AMD EPYC).", "r²SCAN band edges, in the primitive cell, 2 runs (14 atoms): 4 to 16 s each on 32 vCPUs (AMD EPYC).", "HSE06 relaxation, in the main cell, 24 runs: 5 to 13 s each on one H100.", "r²SCAN relaxation, in the large cell: 35 s on 32 vCPUs (AMD EPYC).", "r²SCAN relaxation, in the large cell, 6 runs: 5 to 9 s each on one H100.", "PBE0 relaxation, in the main cell, 7 runs: 5 to 8 s each on one H100.", "PBE0 band edges, in the primitive cell (14 atoms): 11 s on 32 vCPUs (AMD EPYC)."]}